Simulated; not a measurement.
{"property": "capture of carriers at a defect's level", "host": "quartz-type GeO₂", "formula": "GeO2", "space_group": "P3_121", "defect": "B on a site of Ge", "symbol": "B_Ge", "level": "(+1/0)", "method": "Every value is calculated by DFT, and not measured, in our plane-wave PAW DFT code. Each is under its method's name: the screened hybrid HSE06; DD-r²SCAN, which is r²SCAN with a share of 1/ε∞ = 0.339 of unscreened exact exchange; the middle-range hybrid HISS; or plain r²SCAN, whose gap is too narrow. The cell has 126 sites, on r²SCAN's lattice, with one mean-value k-point and smooth cutoffs centred on 510 eV (HSE06 and HISS) and 540 eV (DD-r²SCAN and r²SCAN). Each charge's start came from a search of many sites, shapes and spins in r²SCAN and HSE06, on an earlier build. HSE06 relaxed those starts. To find two states that a downhill path joins, one charge's structure is then given the other charge and relaxed. Each method relaxed both states at those spins, and followed each along the line through the minima, with closed shells kept unpolarised. Lower electronic states were searched for at both minima's structures, and not at the other points. The points take a looser SCF tolerance than the default, which moved a test's energy by under 0.2 meV. Where the carrier leaves its orbital on the defect, the difference of the two curves is extended as a straight line. Levels have Kumagai and Oba's correction (Phys. Rev. B 89, 195205), and count from that method's own band edges. The ions beyond the cell are added, as a second vibration that a point charge displaces, to the relaxation energies, Huang–Rhys factors, light, barriers and cross-sections. Cross-sections follow Alkauskas, Yan and Van de Walle (Phys. Rev. B 90, 075202), on each method's anharmonic curves. All take HSE06's electron–phonon coupling with the bands within 26 meV of the edge, uncorrected for the cell's charge, and a point charge's Sommerfeld factor at HSE06's harmonic mean mass. That analysis is by our own code. There is no spin–orbit coupling, dispersion term, vibrational entropy or narrowing of the gap by vibrations.", "lab_check": {"result": "This kind missed most of the marks that were set before it was compared with measurements. Only its levels passed. The figures are HSE06's, mostly for Si, Ge and GaN, and no gate oxide or silicon nitride was checked.", "levels": "Passed in HSE06 and DD-r²SCAN, and missed in the other two. 55 of 57 were found, and missed by 0.13 eV on average (10% of the gap), and by up to 0.67. DD-r²SCAN's missed by 0.13, HISS's by 0.18 and r²SCAN's by 0.28. Differences within a host missed by 0.14 eV, which is 90% of their mean size, though those over 0.2 eV had the right sign in 93% of pairs. The only three in oxides (Ga₂O₃ and ZnO) were all about 0.4 eV too shallow (34 to 71% of their depth). HSE06's gaps of GaN and AlN are 8% too narrow, and the other hybrids' 5 to 16% too wide. Oxides' gaps may be further off.", "relaxation_energies": "Missed. 20 were too large by 0.17 eV on average (53% of the measured mean), as an offset and not a factor, and the other hybrids' were larger still. In GaN about 0.07 eV of that comes from how the measured ones are defined. Changes within a host were good to 28%, and those over 0.1 eV had the right sign in 96% of pairs. Ten phonon energies were 37% too low, largely as they leave out the ions beyond the cell.", "light": "Missed. All 16 energies were too low, by 0.45 eV on average (17%; DD-r²SCAN's missed by 12% and HISS's by 11%) and by up to 1.3 in ZnO, though changes over 0.2 eV within a host all had the right sign. Ten widths in GaN were within 11% on average, but their order was unreliable.", "cross_sections": "Missed badly. 30 of 44 got a value. The 16 that release under three times their relaxation energy were off by a median factor of 10, and by up to 10⁵. The other 14 were off by a median factor of about 6,000, and by up to 10¹⁰ or more, nearly all too low, as were all 7 at attractive centres.", "barriers": "Missed. The cross-sections' own had a value for only 11, which missed by 0.02 eV on average, or as much as their size. Of the 16 classical barriers on the curves, 8 were under 0.1 eV, and the rest were 0.12 to 2.3 eV. So a high barrier or a small cross-section here doesn't show that the real capture is slow."}, "known_error": "A random sample, of 69 levels of 25 defects, was repeated in HSE06 in a cell about twice as large, at one k-point. In gaps over 2 eV the levels moved by 0.3% of the gap on average, the relaxation energies by 1.5% of their mean and the barriers by 5% of theirs. In narrower gaps those were 1.3%, 7% and 27%, the last mostly in a few cases. Cross-sections typically moved under twofold, but at worst by over 10⁵ (in Ge). By the later, fuller set of those repeats, about one in nine distances between the minima, and one in seven Huang–Rhys factors, moved by 10% or more. Searching 26 crossings in all coordinates changed their barriers by about 20% of their mean, and lowered 5 by over 0.1 eV. In a small cell, VASP's HSE06 repeated 172 sums of the two relaxation energies to 0.3% of their mean in the wider gaps, and to 0.5% in the narrower. In one more it ended in another electronic state, and was 55% higher. A barrier that rests on an extended curve is rough. Searching 61 defects again, with three times the random moves, found a lower state at 7 of their 183 stable charges (4%).", "definitions": "Q is the mass-weighted distance along the straight line from the higher charge's minimum (x = 0) to the lower's (x = 1). A charge's relaxation energy is its energy at the other's structure above its own minimum. Its phonon energy is from the cell's curvature along Q about that minimum, and its Huang–Rhys factor counts the phonons in its relaxation. A barrier on the curves is the least classical energy at which the two states meet, with the carrier at its band's edge. Tunnelling or a crossing off the line can make a real activation energy far lower, and a repulsive centre's field adds to it. Marcus's is (released − λ)²/4λ, for the mean relaxation energy λ, where the two are within twofold. A capture is inverted if it releases more than the final charge's relaxation energy. Light's energies are vertical ones, between the level and that band's edge. They're given where they lie in the gap and both charges keep the carrier on the defect, and don't show that it glows. A width is at half height, for a Gaussian. It takes one vibration along the line for all those in the cell, and so is narrower than they would give wherever soft and stiff ones both take part. A cross-section is for direct capture by many phonons alone, into one final structure, and is the coefficient over √(3kT/m), with the density-of-states mass. It leaves out capture through excited or hydrogen-like states, other vibrations, Auger capture and light, so a real one can be far larger. The carrier is taken to be in its band, though many oxides trap holes by themselves. A host's atom between the sites, with an empty site beside it, has sometimes just swung aside by about 1 Å, with its bonds whole. A small v is a vacancy.", "notes_with_values_in_HSE06_unless_they_name_another_method": ["Some of these results are doubtful; see the notes after them."], "band_gap_eV": {"HSE06": 5.58, "DD-r²SCAN": 7.82, "HISS": 6.91, "r²SCAN": 4.22}, "level_above_valence_band_eV": {"HSE06": 0.65, "DD-r²SCAN": 1.64, "HISS": 1.02, "r²SCAN": 0.02}, "distance_between_the_minima_u½Å": {"HSE06": 3.31, "DD-r²SCAN": 4.82, "HISS": 4.72, "r²SCAN": 3.35}, "longest_move_of_an_atom_Å": {"HSE06": 0.36, "DD-r²SCAN": 0.52, "HISS": 0.51, "r²SCAN": 0.3}, "part_of_each_relaxation_energy_from_ions_beyond_the_cell_eV": 0.29, "states": [{"charge": 1, "net_spin_μB": 2, "structure_in_HSE06": "One B lies on a 4-fold site of Ge, with 4 O at 1.38 to 1.55 Å.", "relaxation_is_a_rough_one_from_an_extended_curve_in": "r²SCAN", "relaxation_energy_eV": {"HSE06": 0.86, "DD-r²SCAN": 1.34, "HISS": 1.31, "r²SCAN": 0.66}, "phonon_energy_meV": {"HSE06": 27, "DD-r²SCAN": 38, "HISS": 39, "r²SCAN": 18}, "Huang_Rhys_factor": {"HSE06": 24.0, "DD-r²SCAN": 31.0, "HISS": 30.0, "r²SCAN": 24.0}}, {"charge": 0, "net_spin_μB": 1, "structure_in_HSE06": "One B lies on a 4-fold site of Ge, with 4 O at 1.42 to 1.53 Å.", "relaxation_energy_eV": {"HSE06": 1.14, "DD-r²SCAN": 1.83, "HISS": 1.8, "r²SCAN": 0.94}, "phonon_energy_meV": {"HSE06": 28, "DD-r²SCAN": 31, "HISS": 31, "r²SCAN": 24}, "Huang_Rhys_factor": {"HSE06": 33.0, "DD-r²SCAN": 54.0, "HISS": 52.0, "r²SCAN": 30.0}}], "electron_capture": {"reaction": "B_Ge(+1) + e⁻ → B_Ge(0)", "centre": "attractive", "energy_released_eV": {"HSE06": 4.94, "DD-r²SCAN": 6.18, "HISS": 5.89, "r²SCAN": 4.2}, "barrier_rests_on_an_extended_curve_in": "DD-r²SCAN, HISS and r²SCAN", "barrier_on_the_curves_eV": {"HSE06": "over 2.5", "DD-r²SCAN": "over 2.5", "HISS": "over 2.5", "r²SCAN": "over 2.5"}, "Marcus's_barrier_eV": {"HSE06": "over 2.5", "DD-r²SCAN": "over 2.5", "HISS": "over 2.5", "r²SCAN": "over 2.5"}, "emitted_light_eV": {"HSE06": 3.8, "DD-r²SCAN": 4.35, "HISS": 4.09, "r²SCAN": 3.26}, "its_width_at_0_K_eV": {"HSE06": 0.48, "r²SCAN": 0.47}, "absorbed_light_that_frees_the_carrier_eV": {"DD-r²SCAN": 7.52}, "doubts_on_the_cross_section": "In HSE06 the capture releases over three times its relaxation energy, where one vibration gives far too little, and other routes usually take over. An attractive centre often captures much faster through its hydrogen-like states.", "direct_multiphonon_cross_section_at_300_K_cm²": {"HSE06": "under 1e-24"}, "in_HSE06": {"coupling_eV_per_u½Å": 0.0063, "coupling_taken_at": "B_Ge(+1)", "Sommerfeld_factor_at_300_K": 18.0}}, "hole_capture": {"reaction": "B_Ge(0) + h⁺ → B_Ge(+1)", "centre": "neutral", "energy_released_eV": {"HSE06": 0.65, "DD-r²SCAN": 1.64, "HISS": 1.02, "r²SCAN": 0.02}, "barrier_rests_on_an_extended_curve_in": "HSE06, DD-r²SCAN, HISS and r²SCAN", "barrier_on_the_curves_eV": {"HSE06": 0.06, "DD-r²SCAN": 0.01, "HISS": 0.06}, "Marcus's_barrier_eV": {"HSE06": 0.03, "DD-r²SCAN": 0.0, "HISS": 0.05, "r²SCAN": 0.19}, "emitted_light_eV": {"DD-r²SCAN": 0.3}, "absorbed_light_that_frees_the_carrier_eV": {"HSE06": 1.78, "DD-r²SCAN": 3.47, "HISS": 2.82, "r²SCAN": 0.96}, "direct_multiphonon_cross_section_at_300_K_cm²": {"HSE06": 2.9e-16}, "in_HSE06": {"coupling_eV_per_u½Å": 0.0059, "coupling_taken_at": "B_Ge(+1)", "Sommerfeld_factor_at_300_K": 1.0, "coefficient_at_300_K_cm³_per_s": 1.1e-09, "cross_section_cm²": {"150 K": 2.4e-16, "450 K": 3.2e-16}, "its_activation_energy_near_300_K_eV": 0.01}}, "agreement_between_methods": {"the_level_lies": {"in the gap's lower half": "HSE06, DD-r²SCAN, HISS and r²SCAN"}, "the_lower_barrier_on_the_curves_is": {"the hole's": "HSE06, DD-r²SCAN, HISS and r²SCAN"}, "the_electron's_capture_is": {"inverted": "HSE06, DD-r²SCAN, HISS and r²SCAN"}, "the_hole's_capture_is": {"not inverted": "HSE06, HISS and r²SCAN", "inverted": "DD-r²SCAN"}, "range_of_λ_among_the_hybrids_as_percent_of_its_mean": 43}, "atoms_in_HSE06": {"bonds_and_near_distances_that_change_most_Å_from_+1_to_0": ["O3–O4 2.40 → 2.15", "O2–O3 2.27 → 2.42", "O2–O4 2.40 → 2.52", "Ge4–O4 1.907 → 1.787", "Ge2–O2 1.802 → 1.723", "O3–Ge3 1.847 → 1.788", "Ge1–O1 1.761 → 1.723", "O1–B1 1.381 → 1.418", "Ge5–O5 1.763 → 1.742"], "columns": "atom | place at x = 0, in Å from the defect's middle | move to x = 1, in Å | moments at x = 0 and 1, in μB | Bader charges likewise", "nearest_atoms": ["B1 | 0.00 0.00 0.00 | 0.08 0.02 -0.08 | 0.03 0.01 | 2.44 2.45", "O1 | -0.88 0.99 -0.40 | 0.09 0.11 0.01 | 0.07 0.00 | -1.43 -1.44", "O2 | 0.93 -0.50 -0.96 | -0.16 0.01 -0.24 | 0.37 0.02 | -1.21 -1.45", "O3 | 0.89 0.31 1.16 | 0.09 -0.05 -0.07 | 0.59 0.38 | -0.99 -1.15", "O4 | -0.84 -1.21 0.49 | 0.10 0.24 0.26 | 0.81 0.53 | -0.81 -1.03", "Ge1 | -0.89 2.12 -1.75 | 0.04 0.02 -0.01 | 0.00 0.00 | 2.61 2.60", "Ge2 | 1.53 -2.02 -1.71 | -0.06 0.05 -0.03 | 0.01 0.00 | 2.60 2.60", "Ge3 | 1.55 1.89 1.84 | -0.08 -0.09 0.01 | 0.01 0.02 | 2.58 2.58", "Ge4 | -0.89 -2.42 1.96 | 0.06 0.12 -0.02 | 0.02 0.01 | 2.58 2.60", "O5 | -1.85 -1.65 3.16 | 0.06 -0.06 0.10 | 0.02 0.00 | -1.27 -1.30", "Ge5 | -3.46 -2.00 3.79 | 0.04 -0.01 0.01 | 0.00 0.00 | 2.60 2.60"]}, "curves_in_HSE06": {"columns": "x | Q in u½Å | the cell's energy in eV above its own minimum, of B_Ge(+1) | of B_Ge(0). Brackets mark a point that the curve leaves out, as one charge's electrons are changing their state there or before it, and a dash one that wasn't obtained.", "points": ["-1.56 | -5.18 | 2.594 | 5.435", "-1.15 | -3.82 | 1.402 | 3.763", "-0.77 | -2.53 | 0.608 | 2.490", "-0.39 | -1.29 | 0.154 | 1.545", "0.00 | 0.00 | 0.000 | 0.842", "0.25 | 0.83 | 0.058 | 0.502", "0.50 | 1.66 | 0.222 | 0.236", "0.75 | 2.48 | (0.388) | 0.062", "1.00 | 3.31 | (0.563) | 0.000", "1.38 | 4.57 | (0.912) | 0.154", "1.75 | 5.78 | – | 0.609", "2.12 | 7.02 | – | 1.401", "2.52 | 8.35 | – | 2.591"]}, "host_crystal": {"primitive_cell_Å": ["4.9873 0.0000 0.0000", "-2.4936 4.3191 0.0000", "0.0000 0.0000 5.6746"], "supercell_matrix": [[0, 1, -2], [2, -1, 0], [-3, -2, 0]], "nearest_image_Å": 12.4, "means_over_directions_in_r²SCAN": {"optical_permittivity": 2.95, "static_permittivity": 5.92, "mean_longitudinal_optical_phonon_meV": 88}, "masses_of_one_band_and_valley_in_HSE06": {"electron": {"density_of_states": 0.41, "harmonic_mean": 0.41}, "hole": {"density_of_states": 10.0, "harmonic_mean": 4.3}}}, "notes_on_the_results": {"notes_with_values_in_HSE06_unless_they_name_another_method": ["The search for starts, in HSE06 or r²SCAN, met a state well under its own lowest B_Ge(+1), at this charge or another, in which the host had rearranged further or another defect had formed. That state wasn't taken as a start.", "This B_Ge(0) lies 0.20 eV above the lowest that was found at that charge, and so is metastable. The level between the two charges' lowest states is at 0.45 eV from the valence band's edge.", "In HSE06, DD-r²SCAN and HISS the carrier changes its orbital on the defect between the minima. The curves keep to one orbital, so barriers beyond that change are less sure.", "In DD-r²SCAN, HISS and r²SCAN an atom ended over 0.25 Å from its start, so the values are for another structure than HSE06's."]}, "run_times": ["HSE06 relaxation and search for lower electronic states in our DFT code, 4 runs (126 atoms): 33 to 51 s each on one H100.", "HSE06 in our DFT code: both charges' relaxations, the points of both curves, and the searches for lower electronic states (126 atoms): 214 s on one H100.", "HSE06 relaxation of the perfect supercell, and band edges in the primitive cell, in our DFT code (126 atoms): 12 s on one H100.", "HSE06 electron–phonon couplings with the band edges in our DFT code (126 atoms): 151 s on one H100.", "DD-r²SCAN in our DFT code: both charges' relaxations, the points of both curves, and the searches for lower electronic states (126 atoms): 419 s on one H100.", "DD-r²SCAN relaxation of the perfect supercell, and band edges in the primitive cell, in our DFT code (126 atoms): 15 s on one H100.", "HISS in our DFT code: both charges' relaxations, the points of both curves, and the searches for lower electronic states (126 atoms): 351 s on one H100.", "HISS relaxation of the perfect supercell, and band edges in the primitive cell, in our DFT code (126 atoms): 29 s on one H100.", "r²SCAN in our DFT code: both charges' relaxations, the points of both curves, and the searches for lower electronic states (126 atoms): 1,150 s on 32 vCPUs (AMD EPYC 9755).", "r²SCAN relaxation of the perfect supercell, and band edges in the primitive cell, in our DFT code (126 atoms): 13 s on 32 vCPUs (AMD EPYC)."]}